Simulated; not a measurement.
{"formula": "LaNiSi2", "space_group": "Cmcm", "property": "phonon spectrum", "method": {"name": "harmonic phonons by finite displacements in r²SCAN", "program": "The DFT code for the forces and phonopy 4.13 for the interpolation, with our own scripts for the force constants and sums", "known_error": "In our tests on crystals that r²SCAN makes metals without moments, the entropy at 298 K was typically 2% from the measured one and at worst 13% too low (13 crystals), the highest optical frequency at Γ, without any longitudinal shift, typically 4% and at worst 14% (14), and the zone's boundary wasn't tested."}, "notes": ["The force constants are from frozen waves at 12 distinct wavevectors, on a superlattice that is at least 11 Å across.", "The electrons are smeared by 0.15 eV, which weakens any anomaly that comes from the Fermi surface.", "The sums over the modes are given whether or not the crystal survives to each temperature, and leave out anharmonicity, thermal expansion and the electrons' part.", "The k-points can move a metal's low modes far: in our tests a denser mesh raised one by half in one metal, and made a large imaginary one real in another.", "An instability that the Fermi surface causes between the calculated wavevectors could be missed, as could a weak one to a uniform strain.", "The Debye temperature is that of a Debye spectrum with the same mean frequency, and can lie far from the usual one, which rests on the sound waves.", "The dispersion's lines are in the reciprocal axes of the conventional cell, and run from Γ up to the wave that doubles the primitive cell. A point with * is interpolated, which is least sure for the lowest branches, and can make a real mode imaginary.", "Wavevectors q are in the reciprocal axes of the conventional cell. After ≡ comes the shortest equivalent one."], "values": {"has_imaginary_modes": false, "highest_frequency_cm-1": 359, "optical_frequencies_at_gamma_cm-1": [105, 111, 122, 127, 132, 134, 139, 153, 205, 208, 222, 227, 260, 269, 277, 303, 308, 323, 329, 331, 359], "frequencies_at_zone_boundary_cm-1": {"q = (1, 0, 0) ≡ (0, 1, 0)": [69, 70, 76, 81, 98, 106, 112, 128, 140, 146, 161, 173, 205, 224, 227, 258, 278, 280, 301, 309, 323, 324, 330, 357], "q = (0, 0, 1/2)": [96, 96, 115, 115, 131, 131, 134, 134, 153, 153, 208, 208, 210, 210, 270, 270, 277, 277, 300, 300, 325, 325, 333, 333], "q = (1, 0, 1/2) ≡ (0, 1, 1/2)": [98, 98, 112, 112, 131, 131, 134, 134, 148, 148, 205, 205, 214, 214, 269, 269, 272, 272, 298, 298, 325, 325, 333, 333], "q = (1/2, 1/2, 0)": [101, 104, 108, 113, 122, 133, 138, 138, 140, 156, 195, 203, 211, 212, 227, 259, 266, 274, 316, 316, 317, 319, 343, 353], "q = (1/2, 1/2, 1/2)": [107, 107, 120, 120, 128, 128, 152, 152, 164, 164, 213, 213, 220, 220, 247, 247, 271, 271, 303, 303, 315, 315, 334, 334]}, "dispersion_cm-1": {"(ζ, 0, 0)": {"ζ = 0": [0, 0, 0, 105, 111, 122, 127, 132, 134, 139, 153, 205, 208, 222, 227, 260, 269, 277, 303, 308, 323, 329, 331, 359], "ζ = 1/4*": [60, 70, 98, 113, 116, 118, 135, 140, 145, 149, 166, 203, 209, 216, 226, 260, 263, 277, 310, 311, 321, 325, 337, 356], "ζ = 1/2": [100, 105, 109, 112, 124, 133, 136, 138, 141, 156, 197, 201, 212, 212, 226, 261, 265, 274, 317, 317, 317, 319, 343, 353], "ζ = 3/4*": [78, 82, 83, 103, 121, 126, 126, 145, 151, 157, 164, 179, 208, 218, 227, 258, 272, 277, 310, 312, 321, 322, 337, 354], "ζ = 1": [69, 70, 76, 81, 98, 106, 112, 128, 140, 146, 161, 173, 205, 224, 227, 258, 278, 280, 301, 309, 323, 324, 330, 357]}, "(0, ζ, 0)": {"ζ = 0": [0, 0, 0, 105, 111, 122, 127, 132, 134, 139, 153, 205, 208, 222, 227, 260, 269, 277, 303, 308, 323, 329, 331, 359], "ζ = 1/4*": [19, 20, 29, 103, 109, 120, 127, 130, 135, 141, 154, 201, 207, 222, 227, 260, 271, 277, 303, 308, 323, 328, 330, 359], "ζ = 1/2": [38, 39, 56, 97, 102, 115, 124, 128, 137, 144, 156, 192, 205, 223, 227, 259, 276, 277, 302, 309, 323, 327, 330, 358], "ζ = 3/4*": [56, 57, 81, 87, 91, 113, 116, 127, 139, 145, 158, 180, 205, 224, 227, 259, 277, 279, 302, 309, 323, 325, 330, 357], "ζ = 1": [69, 70, 76, 81, 98, 106, 112, 128, 140, 146, 161, 173, 205, 224, 227, 258, 278, 280, 301, 309, 323, 324, 330, 357]}, "(0, 0, ζ)": {"ζ = 0": [0, 0, 0, 105, 111, 122, 127, 132, 134, 139, 153, 205, 208, 222, 227, 260, 269, 277, 303, 308, 323, 329, 331, 359], "ζ = 1/8*": [33, 42, 62, 107, 113, 121, 124, 133, 143, 146, 155, 203, 205, 226, 227, 261, 270, 276, 298, 314, 321, 326, 333, 356], "ζ = 1/4*": [61, 78, 109, 110, 116, 117, 127, 133, 146, 154, 180, 201, 201, 221, 242, 265, 272, 274, 294, 314, 320, 324, 336, 348], "ζ = 3/8*": [82, 104, 106, 115, 123, 131, 131, 133, 146, 159, 201, 203, 204, 215, 263, 268, 272, 277, 295, 306, 324, 324, 335, 339], "ζ = 1/2": [96, 96, 115, 115, 131, 131, 134, 134, 153, 153, 208, 208, 210, 210, 270, 270, 277, 277, 300, 300, 325, 325, 333, 333]}}, "density_of_states": {"bin_width_cm-1": 20, "percent_of_modes": [0, 0, 1, 2, 5, 11, 10, 12, 3, 3, 9, 5, 5, 9, 1, 11, 9, 3]}, "mean_frequency_cm-1": 209, "mean_frequency_by_element_cm-1": {"La": 124, "Ni": 187, "Si": 263}, "debye_temperature_of_the_mean_frequency_K": 401, "widest_gap_cm-1": 13, "branch_groups": [{"branches": 18, "range_cm-1": [0, 280], "kinetic_energy_percent": {"Si": 38, "La": 33, "Ni": 29}}, {"branches": 6, "range_cm-1": [293, 359], "kinetic_energy_percent": {"Si": 87, "Ni": 12}}], "zero_point_energy_meV_per_atom": 38.9, "vibrational_free_energy_meV_per_atom": {"50 K": 39, "100 K": 36, "200 K": 22, "298 K": -3, "600 K": -120, "1000 K": -334}, "vibrational_entropy_J_per_K_mol_atoms": {"50 K": 1.8, "100 K": 7.8, "200 K": 19.6, "298 K": 28.2, "600 K": 44.8, "1000 K": 57.3}, "isochoric_heat_capacity_J_per_K_mol_atoms": {"50 K": 4.8, "100 K": 12.9, "200 K": 20.4, "298 K": 22.7, "600 K": 24.3, "1000 K": 24.7}, "isochoric_specific_heat_at_298_K_J_per_g_K": 0.358, "mean_on_site_force_constant_N_per_m": {"La": 138, "Ni": 135, "Si": 122}, "rms_displacement_along_one_axis_at_298_K_Å": {"La": 0.067, "Ni": 0.075, "Si": 0.079}, "rms_displacement_along_one_axis_at_0_K_Å": {"La": 0.033, "Ni": 0.042, "Si": 0.051}, "rms_displacement_by_axis_at_298_K_Å": {"La": {"a": 0.067, "b": 0.069, "c": 0.066}, "Ni": {"a": 0.079, "b": 0.073, "c": 0.073}, "Si": {"a": 0.089, "b": 0.071, "c": 0.076}}}, "measured": ["Measured: Debye temperature 451 K (calorimetric, low-temperature heat capacity)."], "structure": {"cell": {"a": 4.229, "b": 16.627, "c": 4.095}, "sites": [["La", "4c", 0, 0.108, 0.25], ["Ni", "4c", 0, 0.3177, 0.25], ["Si", "4c", 0, 0.4591, 0.25], ["Si", "4c", 0, 0.75, 0.25]], "relaxed_in": "r²SCAN", "starting_structure": "a calculated one from the Materials Project"}, "ground_state": {"method": "r²SCAN", "program": "dft", "energy_above_hull_meV_per_atom": 0, "magnetic_order": "none"}, "notes_on_the_results": {"notes": ["The zone's boundary is listed only where a wave doubles the cell. The softest mode there has 47% of its kinetic energy on La, 36% on Ni and 17% on Si, and moves the atoms mostly along c."]}, "run_times": {"this_property": ["r²SCAN single point (8 atoms, 768 k-points): 40 s on 4 vCPUs (Intel Xeon).", "r²SCAN single point, 73 runs: from 23 s (8 atoms, 768 k-points) to 2.4 min (32 atoms, 192 k-points) on 16 vCPUs, summing to 1.7 h.", "phonopy, phonon spectrum and thermal properties from given force constants (8 atoms): 2 s on 4 vCPUs (AMD EPYC).", "phonopy, phonon density of states from given force constants (8 atoms): 2 s on 4 vCPUs (AMD EPYC).", "phonopy, phonon dispersion from given force constants (8 atoms): 1 s on 4 vCPUs (AMD EPYC).", "Together these used 27 vCPU-hours."]}}